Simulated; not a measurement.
{"title": "On CoCl₂(10-14) with one added CoCl₂ unit, one Co atom takes 1 C₂H₅ in exchange for the surface's halide", "sort": "ligand exchange", "process": "A model of a step in thermal atomic layer etching. Materials and reagents are varied systematically, so this pair needn't be a known or workable etch.", "surface": "CoCl₂(10-14) with one added CoCl₂ unit. The reacting atom is the added Co. As prepared it has 4 Cl as neighbours, of which 1 Cl is terminal. But the starting surface here is a rebuilt form that a search found, 0.15 eV below the prepared one in r²SCAN+rVV10, in which the Co atom has moved 2.9 Å and has 4 Cl as neighbours.", "notation": "Each energy is that of its equation's right side less the left, so it's negative where energy is released. What isn't in square brackets is a gas.", "series": [{"series": "On chlorides, heavier halides and chlorinated surfaces, a metal atom takes 1 C₂H₅ in exchange for the surface's halide", "what_changes": "the surface", "here": "CoCl₂(10-14) with one added CoCl₂ unit"}, {"series": "On CoCl₂(10-14) with one added CoCl₂ unit, one Co atom takes 1 of an anionic ligand in exchange for the surface's halide", "what_changes": "the ligand", "here": "C₂H₅"}, {"series": "On CoCl₂(10-14) with one added CoCl₂ unit, one Co atom takes one C₂H₅ after another", "what_changes": "their number", "here": 1}], "method": {"slab": "The slab was cut from the crystal, at r²SCAN+rVV10's lattice, as a stoichiometric and nonpolar one whose ending the learned potential PET-MAD chose. Both its sides were relaxed in r²SCAN+rVV10 before its lowest atoms were held. One formula unit was then put on top, in the lowest place that the potential found, as a model of a rough surface. Its ions start in high spin, all parallel. The searches for lower electronic states keep that order, and no Hubbard U is used. For this record DFT relaxed all but the 18 held atoms of the slab's 75 (Co₂₅Cl₅₀), in a periodic cell of 12.70 by 12.70 Å at 67° (1.49 nm²) that is 30 Å high.", "dft": "Plane-wave PAW DFT in our DFT code, with a cutoff of 570 eV (around which the plane waves fade out), the Γ point alone, Gaussian smearing of 0.02 eV and a dipole correction. Each gas is one molecule in a box, at the same cutoff. Structures were converged on r²SCAN+rVV10's own forces, to 0.03 eV/Å unless a doubt says otherwise, by our optimiser, in which a learned potential only chooses the next point. Each energy is then a single point with a search for lower electronic states, magnetic ones included. The values in HSE06-D3(BJ), rev-vdW-DF2, RPBE and ωB97M-V are such single points on r²SCAN+rVV10's structures, and not those methods' own minima or saddles. RPBE has no dispersion term, so can put a state that dispersion binds, as it does a large adsorbed molecule, far too high.", "search": "Each changed surface was searched with the potential PET-MAD-S 1.6, learned from r²SCAN without spin, with D3(BJ) added, in 384 to 480 relaxations from random starts, short hot dynamics, ligands placed anew and hops of anions. That potential was shown Mg in place of Co, and Zn for the reacting atom, and in a second search Co itself there, for low spin. The lowest forms were then annealed and ranked again by a second learned potential, for further starts. Only forms in which every ligand is whole and bonded to the reacting atom, and no other metal atom has moved by over 1.6 Å, were counted. Those counts include a deeper search, from new starts and with more moves of anions, for the surface without its Co atom and 2 Cl. The vacancy was also searched without the limit on moves, which gained 0.1 eV at most. More starts were then made from these states' forms and their relatives' (with other ligands, or more or fewer, on this slab or a like one), and most were first relaxed and ranked with a second learned potential. Such a start led DFT to the given form of [the starting surface]. This record's counts and times leave out that ranking, and the starts that weren't kept. Molecules' shapes and spins were searched with the learned potential OrbMol-v2. DFT relaxed the lowest one or few of each, and its own lowest is given. A lower form may exist.", "crystal": "The bulk crystal is CoCl₂ in the space group R-3m, relaxed in r²SCAN+rVV10, with a 7×7×7 mesh of k-points. It starts as a ferromagnet, and its largest moment in μB ends at 2.7 in HSE06-D3(BJ), 2.5 in RPBE, 2.5 in rev-vdW-DF2, 2.6 in r²SCAN+rVV10 and 2.7 in ωB97M-V."}, "known_errors": ["This sort missed our check against the temperatures at which chlorosilanes and TiCl₄ begin to etch fluoride powders, which tests only an order. Over 17 cases, the energy of an atom's whole removal from one flat face in r²SCAN+rVV10 put 28 of 38 like pairs (74%) in the measured order, where the mark was 75% and chance gives 50%. Those cases rest on seven slabs, and no other ligand or sort of surface was tested.", "A search with twice the effort and another seed led DFT to a form of one of the changed surfaces over 0.1 eV lower in 11 of 46 repeated cases (by up to 1.33 eV). Those repeats were made without any deeper search. On halides, slabs with 1.5 to 2.1 times the atoms changed 12 cases' energies by 0.076 eV on average (2.1% of their mean size), and by at most 0.22. VASP, on the same structures and where it found the same total moments, changed 26 cases' energies by 0.035 eV on average (1.3% of their mean size), and by at most 0.18. A finer k-mesh changed 24 cases' energies by 0.007 eV on average (0.2% of their mean size), and by at most 0.08.", "With two or more ligands on the atom, one search alone can miss a far lower form. ", "Molecules and crystals passed our check of the changes between like cases, against measured or tabulated enthalpies, which include the vibrations that these energies lack. r²SCAN+rVV10's mean errors, with their shares of the enthalpies' mean size, were 0.17 eV (5%) for 19 sublimations of halides, 0.10 eV (9%) for 13 gaseous dimers and adducts, 0.31 eV (33%) for 9 gas reactions that each exchange two to four F for Cl (half of it from InF₃ alone) and 0.33 eV (35%) for 4 reactions that form gaseous acetylacetonates. In the first two groups its values mostly lie above the enthalpies. On r²SCAN+rVV10's structures the four shares were 4, 8, 50 and 52% in HSE06-D3(BJ); 11, 10, 39 and 46% in rev-vdW-DF2; 43, 42, 41 and 53% in RPBE; 4, 5, 35 and 24% in ωB97M-V.", "Energies are electronic ones, extrapolated to no smearing, with no zero-point, thermal or entropy terms and no spin–orbit coupling. They hold for this slab and coverage, and the slab's size wasn't varied for this case.", "These are differences between minima. No barrier was calculated, nor any decomposition of the ligands, and each gas is the one written molecule, though some would condense or form larger ones."], "values": [{"quantity": "energy to take up the last ligand from its acid", "definition": "[the starting surface] + C₂H₆ → [the surface with 1 C₂H₅ on its Co atom and 1 Cl fewer] + HCl", "eV": {"r²SCAN+rVV10": 1.77, "HSE06-D3(BJ)": 2.38, "rev-vdW-DF2": 1.13, "RPBE": 1.42}, "agreement": "The 3 methods with dispersion agree on the sign, and span 1.25 eV, or 71% of r²SCAN+rVV10's value. RPBE, without dispersion, has the same sign as r²SCAN+rVV10."}, {"quantity": "energy for the atom to leave with its ligands", "definition": "[the surface with 1 C₂H₅ on its Co atom and 1 Cl fewer] → [the surface without its Co atom and 2 Cl] + CoCl(C₂H₅)", "eV": {"r²SCAN+rVV10": 1.74, "HSE06-D3(BJ)": 0.98, "rev-vdW-DF2": 2.17, "RPBE": 0.83}, "agreement": "The 3 methods with dispersion agree on the sign, and span 1.19 eV, or 68% of r²SCAN+rVV10's value. RPBE, without dispersion, has the same sign as r²SCAN+rVV10."}, {"quantity": "energy for the atom to leave as its plain halide", "definition": "[the starting surface] → [the surface without its Co atom and 2 Cl] + CoCl₂", "eV": {"r²SCAN+rVV10": 1.56, "HSE06-D3(BJ)": 1.38, "rev-vdW-DF2": 1.44, "RPBE": 0.37, "ωB97M-V": 1.33}, "agreement": "The 4 methods with dispersion agree on the sign, and span 0.23 eV, or 15% of r²SCAN+rVV10's value. RPBE, without dispersion, has the same sign as r²SCAN+rVV10."}, {"quantity": "energy of the whole removal from this site", "definition": "[the starting surface] + C₂H₆ → [the surface without its Co atom and 2 Cl] + CoCl(C₂H₅) + HCl", "eV": {"r²SCAN+rVV10": 3.51, "HSE06-D3(BJ)": 3.36, "rev-vdW-DF2": 3.3, "RPBE": 2.24, "ωB97M-V": 3.35}, "agreement": "The 4 methods with dispersion agree on the sign, and span 0.21 eV, or 6% of r²SCAN+rVV10's value. RPBE, without dispersion, has the same sign as r²SCAN+rVV10."}, {"quantity": "energy of the whole removal from the bulk crystal", "definition": "[one Co atom's share of the bulk crystal] + C₂H₆ → CoCl(C₂H₅) + HCl", "eV": {"r²SCAN+rVV10": 4.25, "HSE06-D3(BJ)": 4.33, "rev-vdW-DF2": 3.75, "RPBE": 2.64, "ωB97M-V": 4.4}, "agreement": "The 4 methods with dispersion agree on the sign, and span 0.65 eV, or 15% of r²SCAN+rVV10's value. RPBE, without dispersion, has the same sign as r²SCAN+rVV10."}], "notes": ["For the surface with 1 C₂H₅ on its Co atom and 1 Cl fewer, a form whose total moment is 2 μB larger lies only 0.13 eV higher in r²SCAN+rVV10. The other methods didn't calculate it.", "With 1 C₂H₅, the Co atom has moved 2.7 Å from its place in the rebuilt surface.", "For CoCl(C₂H₅), a form whose total moment is 2 μB smaller lies only 0.21 eV higher in r²SCAN+rVV10. The other methods didn't calculate it.", "In RPBE and rev-vdW-DF2 a slab has next to no gap where r²SCAN+rVV10 gives it one, so those values are less sure.", "HSE06-D3(BJ)'s values are less sure, since the program warned of the starting surface, the surface with 1 C₂H₅ on its Co atom and 1 Cl fewer and the surface without its Co atom and 2 Cl (dispersion reference change)."], "states": {"about": "All of these are r²SCAN+rVV10's, unless a key names another method. An atom's number is its place in the cell, and a bonded neighbour is any atom within about 1.3 times the sum of the covalent radii. Atoms' moments are Hirshfeld's. A slab's gap and edges are those of the whole thin slab at its k-points, surface states and underside included, so they aren't the material's own. Where a molecule has no bound empty level, its LUMO is a state of its box. The dipole is the whole cell's, and is positive where its positive end is on top. Numbers differ from state to state. Positions are those of the reacting atom, its ligands and their bonded neighbours, or of the atoms around a vacancy, with the vacuum along +z.", "each": [{"state": "the starting surface", "formula": "Co₂₅Cl₅₀", "other_starts_relaxed_by_dft_lie_higher_by_eV": [0.15], "bonded_neighbours_Å": {"Co73": "Cl74 2.19, Cl75 2.19, Cl63 2.30, Cl45 2.39"}, "bonds_that_tie_it_to_the_surface_Å": {"Co73": [2.19, 2.19, 2.3, 2.39]}, "bader_charges_e": {"Co73": 1.1}, "moments_muB": {"cell": 75.0, "Co73": 2.51, "sizes on the other Co": "2.62 to 2.64"}, "gap_eV": {"r²SCAN+rVV10": 1.24, "HSE06-D3(BJ)": 3.71}, "band_edges_from_the_vacuum_eV": {"r²SCAN+rVV10": {"highest_filled": -6.59, "lowest_empty": -5.35}, "HSE06-D3(BJ)": {"highest_filled": -7.79, "lowest_empty": -4.08}}, "dipole_e_Å": -0.15, "positions_Å": "Cl45 9.24 -4.32 13.93; Cl63 7.39 -1.58 14.16; Co73 8.33 -3.00 15.70; Cl74 10.11 -1.91 16.36; Cl75 6.64 -4.23 16.36"}, {"state": "the surface with 1 C₂H₅ on its Co atom and 1 Cl fewer", "formula": "Co₂₅C₂H₅Cl₄₉", "other_starts_relaxed_by_dft_lie_higher_by_eV": [0.13, 0.13, 0.13, 0.16, 0.33, 0.62], "bonded_neighbours_Å": {"Co73": "H79 1.74, C75 1.92, C76 2.17, Cl74 2.17, Cl62 2.33, Cl63 2.48"}, "bonds_that_tie_it_to_the_surface_Å": {"Co73": [2.17, 2.33, 2.48]}, "ligands'_bonds_to_metal_atoms_Å": ["C₂H₅: C75–Co73 1.92, C76–Co73 2.17"], "rise_from_its_starting_place_Å": -0.09, "bader_charges_e": {"Co73": 0.88, "C75": -0.14, "sum over the ligands": -0.02}, "moments_muB": {"cell": 73.0, "Co73": 1.51, "sizes on the other Co": "2.38 to 2.64"}, "gap_eV": {"r²SCAN+rVV10": 0.53, "HSE06-D3(BJ)": 2.31}, "band_edges_from_the_vacuum_eV": {"r²SCAN+rVV10": {"highest_filled": -5.24, "lowest_empty": -4.72}, "HSE06-D3(BJ)": {"highest_filled": -5.88, "lowest_empty": -3.56}}, "dipole_e_Å": 0.35, "positions_Å": "Cl62 10.26 0.48 13.96; Cl63 7.33 -1.44 13.97; Co73 8.85 -0.38 15.61; Cl74 9.94 -2.13 16.29; C75 7.71 -0.24 17.14; C76 7.46 1.06 16.47; H77 8.26 -0.23 18.07; H78 6.91 -0.97 17.11; H79 7.99 1.13 15.43; H80 7.85 1.93 16.99; H81 6.43 1.20 16.14"}, {"state": "C₂H₆", "formula": "C₂H₆", "bonded_neighbours_Å": {"H1": "C2 1.09"}, "bader_charges_e": {"H1": -0.02, "C2": 0.06}}, {"state": "HCl", "formula": "HCl", "bonded_neighbours_Å": {"H1": "Cl2 1.28"}, "bader_charges_e": {"H1": 0.29, "Cl2": -0.29}}, {"state": "the surface without its Co atom and 2 Cl", "formula": "Co₂₄Cl₄₈", "other_starts_relaxed_by_dft_lie_higher_by_eV": [1.27], "bonded_neighbours_Å": {"Cl62": "Co15 2.32, Co17 2.32", "Cl45": "Co7 2.42, Co17 2.49, Co15 2.49", "Co17": "Cl62 2.32, Cl63 2.32, Cl47 2.35, Cl49 2.49, Cl45 2.49", "Co15": "Cl62 2.32, Cl72 2.32, Cl44 2.35, Cl60 2.49, Cl45 2.49", "Cl72": "Co10 2.32, Co15 2.32", "Co10": "Cl61 2.32, Cl72 2.32, Cl58 2.35, Cl60 2.49, Cl59 2.49"}, "moments_muB": {"cell": 72.0, "sizes on the other Co": "2.62 to 2.64"}, "gap_eV": {"r²SCAN+rVV10": 1.56, "HSE06-D3(BJ)": 3.9}, "dipole_e_Å": 0.01, "positions_Å": "Co10 17.50 11.90 13.64; Co15 14.56 9.95 13.64; Co17 11.62 8.00 13.64; Cl45 14.06 7.51 13.74; Cl62 12.31 10.15 14.15; Cl72 15.25 12.10 14.15"}, {"state": "CoCl(C₂H₅)", "formula": "CoC₂H₅Cl", "other_starts_relaxed_by_dft_lie_higher_by_eV": [0.21], "bonded_neighbours_Å": {"Co1": "C3 1.92, Cl2 2.10"}, "bader_charges_e": {"Co1": 0.88, "Cl2": -0.6, "C3": -0.3}, "moments_muB": {"molecule": 3.0, "Co1": 2.64, "Cl2": 0.17, "C3": 0.11}, "homo_lumo_gap_eV": {"r²SCAN+rVV10": 1.83, "HSE06-D3(BJ)": 3.45}, "positions_Å": "Co1 8.36 9.50 8.65; Cl2 9.38 9.83 10.45; C3 7.67 8.21 7.40; C4 7.93 6.75 7.77; H5 8.14 8.48 6.44; H6 6.60 8.43 7.33; H7 8.99 6.54 7.85; H8 7.52 6.07 7.01; H9 7.47 6.49 8.72"}, {"state": "CoCl₂", "formula": "CoCl₂", "bonded_neighbours_Å": {"Co1": "Cl2 2.06, Cl3 2.06"}, "bader_charges_e": {"Co1": 1.06, "Cl3": -0.53}, "moments_muB": {"molecule": 3.0, "Co1": 2.58, "Cl2": 0.21, "Cl3": 0.21}}]}, "run_times": ["r²SCAN+rVV10 relaxation in our DFT code, with the learned potential PET-MAD choosing the steps, 15 runs (72 to 81 atoms): 349 to 5,409 s each on 16 vCPUs (AMD EPYC, AMD EPYC 9755, Intel Xeon).", "r²SCAN+rVV10 single point in our DFT code, with a search for lower electronic states, 15 runs (72 to 81 atoms): 265 to 1,228 s each on 16 vCPUs (AMD EPYC, AMD EPYC 9755, Intel Xeon, Intel Xeon 6975P-C, Intel Xeon Platinum 8259CL).", "search for low forms with the learned potential PET-MAD and D3(BJ), 6 runs (72 to 81 atoms): 703 to 1,332 s each on 16 vCPUs (AMD EPYC, Intel Xeon).", "search for low forms with the learned potential PET-MAD and D3(BJ) (75 atoms): 936 s on 32 vCPUs (AMD EPYC).", "rev-vdW-DF2 single point in our DFT code, with a search for lower electronic states, 4 runs (72 to 81 atoms): 110 to 640 s each on 16 vCPUs (AMD EPYC, AMD EPYC 9755).", "RPBE single point in our DFT code, with a search for lower electronic states, 4 runs (72 to 81 atoms): 76 to 684 s each on 16 vCPUs (AMD EPYC, AMD EPYC 9755, Intel Xeon).", "HSE06-D3(BJ) single point in our DFT code, with a search for lower electronic states, 4 runs (72 to 81 atoms): 45 to 64 s each on one H100.", "ωB97M-V single point in our DFT code, with a search for lower electronic states, 2 runs (72 to 75 atoms): 138 to 149 s each on one H100.", "anneals by molecular dynamics, and relaxations with a learned potential, and not DFT, 3 runs (72 to 81 atoms): 64 to 110 s each on one shared H100.", "search for a molecule's low forms with the learned potential OrbMol-v2, 4 runs (2 to 9 atoms): 9 to 43 s each on 8 vCPUs (AMD EPYC, Intel Xeon).", "r²SCAN+rVV10 relaxation of a molecule in our DFT code, with the learned potential OrbMol-v2 choosing the steps, 5 runs (2 to 9 atoms): 13 to 581 s each on 16 vCPUs (AMD EPYC, Intel Xeon).", "r²SCAN+rVV10 single point of a molecule in our DFT code, with a search for lower electronic states, 5 runs (2 to 9 atoms): 37 to 254 s each on 8 vCPUs (AMD EPYC).", "rev-vdW-DF2 single point of a molecule in our DFT code, with a search for lower electronic states, 4 runs (2 to 9 atoms): 21 to 132 s each on 8 vCPUs (AMD EPYC).", "RPBE single point of a molecule in our DFT code, with a search for lower electronic states, 4 runs (2 to 9 atoms): 9 to 101 s each on 8 vCPUs (AMD EPYC).", "HSE06-D3(BJ) single point of a molecule in our DFT code, with a search for lower electronic states, 2 runs (2 to 8 atoms): 17 to 24 s each on 8 vCPUs (AMD EPYC).", "ωB97M-V single point of a molecule in our DFT code, with a search for lower electronic states, 2 runs (2 to 8 atoms): 60 to 65 s each on 8 vCPUs (AMD EPYC).", "ωB97M-V single point in our DFT code, with a search for lower electronic states (72 atoms): 126 s on one H200.", "HSE06-D3(BJ) single point of a molecule in our DFT code, with a search for lower electronic states (9 atoms): 114 s on 16 vCPUs (Intel Xeon).", "ωB97M-V single point of a molecule in our DFT code, with a search for lower electronic states (9 atoms): 1,586 s on 16 vCPUs (Intel Xeon).", "HSE06-D3(BJ) single point of a molecule in our DFT code, with a search for lower electronic states (3 atoms): 17 s on one H200.", "ωB97M-V single point of a molecule in our DFT code, with a search for lower electronic states (3 atoms): 27 s on one H200.", "r²SCAN+rVV10 single point of the bulk crystal in our DFT code, with a search for lower electronic states (3 atoms): 8 s on 16 vCPUs (AMD EPYC).", "rev-vdW-DF2 single point of the bulk crystal in our DFT code, with a search for lower electronic states (3 atoms): 6 s on 16 vCPUs (AMD EPYC).", "RPBE single point of the bulk crystal in our DFT code, with a search for lower electronic states (3 atoms): 6 s on 16 vCPUs (AMD EPYC).", "HSE06-D3(BJ) single point of the bulk crystal in our DFT code, with a search for lower electronic states (3 atoms): 100 s on 16 vCPUs (AMD EPYC).", "ωB97M-V single point of the bulk crystal in our DFT code, with a search for lower electronic states (3 atoms): 30 s on one H200."]}